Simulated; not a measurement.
{"property": "XPS core-level shifts at a defect", "host": "α-quartz SiO₂", "formula": "SiO2", "space_group": "P3_221", "defect": "Mg on a site of Si next to a vacancy of O", "symbol": "Mg_Si–v_O(-2)", "charge": -2, "series": ["Core-level shifts of Mg in α-quartz SiO₂", "Core-level shifts of the host's atoms around a guest on a site of Si next to a vacancy of O in α-quartz SiO₂"], "method": "Every value is calculated by DFT, and not measured, in the plane-wave PAW program VASP 6.6.1. The cell has 144 sites, on a lattice from r²SCAN in our DFT code, with one mean-value k-point, a cutoff of 410 eV and the PAW files Mg_GW, O and Si_GW. The start is the lowest state of this charge in an earlier search of many sites, shapes and spins, in r²SCAN and HSE06. Its relaxation is in the meta-GGA r²SCAN, as a closed shell. That state's bonds, charges and core levels are used to choose at most three atoms, within 5.5 Å of the defect. On that structure, r²SCAN, the screened hybrid HSE06 and the GGA PBEsol give each one's binding energy as the difference of two total energies (ΔSCF), without and with a whole core hole. Its electron leaves the cell, the valence electrons relax, and the atoms and the other core electrons are held. The hole has no spin, and there is no spin–orbit coupling. Such an energy holds a constant of the PAW file, so only its shift is given, from a reference in the same supercell. Our own code aligns each cell with the perfect one by its far atoms' core levels, and takes out the potential of a charged defect's images, as Kumagai and Oba's point charges (Phys. Rev. B 89, 195205) in the crystal's calculated static permittivity. Bader charges are from critic2, with the smooth valence density summed in the whole density's basins, so they can differ from all-electron ones. The warm-ups start from neutral atoms' density, which in a charged cell draws a harmless warning from VASP's mixer (BRMIX).", "definitions": "A positive shift is to a higher binding energy. It's that between two peaks of one sample, with one Fermi level, in the limit of few defects. A defect that moves the Fermi level also moves all the peaks together, which isn't counted. A charged defect's own potential is counted, with no screening by free carriers or by a nearby defect of the other sign. The initial-state part is from the Kohn–Sham core level in the ground state, and the screening part is the rest, which is negative where the electrons screen the hole better than at the reference. The final state is the one that an SCF with a closed shell reached, and there are no satellites, widths or intensities. Few atoms lie beside a dilute defect, so a shift doesn't show that its peak could be seen. A small v is a vacancy.", "lab_check": "This method missed its lab check, whose mark was a mean miss of 25%. On 36 shifts of a host's atom with one or two known bonds changed, r²SCAN's mean miss was 0.63 eV, or 56% of the measured shifts' mean size (59% in HSE06 and 52% in PBEsol). Of the 34 that were measured at 0.3 eV or more, it gave 33 the right sign and 1 almost no shift, but it gave the smaller shift of Si–H in silicon the wrong sign. All are lines of O, C, Si, Ge or As, so no metal's line was checked, and none was measured at a lone defect in a bulk crystal. They are of the same bond at a surface, at an interface or in a film, where its strain, screening and charge differ. Our shift was too large in 13 of the 14 where our defect was charged (mostly O–H), and too small in 15 of the 22 where it was neutral. On 6 shifts between two forms of a guest, mostly in heavily doped or implanted samples, r²SCAN's mean miss was 2.55 eV (89%), with every sign right. Most of that miss is from two shifts in SiO₂ between forms of opposite charge, which it made about 2.5 times too large.", "known_error": "In our tests in r²SCAN, a cell about twice as large moved 35 shifts at 16 charged defects by a mean 0.02 eV (1.5% of their mean size) and at most 0.08, and 12 shifts at 6 neutral ones by a mean 0.04 eV (6%) and at most 0.15, at a deep defect in silicon. A cutoff of 600 eV with harder PAW files for the light elements moved 20 shifts by a mean 0.01 eV (0.7%). Like atoms' core levels in the perfect cells differ by up to 0.04 eV, and mostly by under 0.01, so a shift of under 0.1 eV means little. Searching 61 defects again, with three times the random moves, found a lower state at 7 of their 183 stable charges (4%).", "notes": ["Any electrons in the empty site are counted in its neighbours' Bader charges, and can be shared out unevenly among like atoms, so only their sum is reliable.", "In our test on one pair of gas molecules, the frozen core of this PAW file for Mg made the Mg 2p shift 13% larger than all-electron ΔSCF's in PySCF.", "In our tests on a few gas molecules, the frozen core of this PAW file for Si made Si 2p shifts about 10% larger than all-electron ΔSCF's in PySCF with bonds to F or Cl, and about 20% with bonds to O."], "lines": [{"line": "Mg 2p", "atom": "Mg1", "which": "the defect's own Mg", "neighbours_in_r²SCAN": "3 O at 1.90 Å", "Bader_charge_in_r²SCAN_e": 1.64, "against": "the line of Mg_Si(-2) in the same crystal", "shift_eV": {"r²SCAN": 0.25, "HSE06": 0.26, "PBEsol": 0.26}, "agreement_between_methods": "The three methods agree on the sign. They span 0.01 eV, or 4% of their mean size.", "parts_in_r²SCAN_eV": {"initial_state": 0.55, "screening": -0.3}, "alignment_and_images_included_in_r²SCAN_eV": -0.01, "reference_sites_in_r²SCAN": [{"neighbours": "4 O at 1.89 to 1.90 Å", "Bader_charge_e": 1.66}]}, {"line": "O 1s", "atom": "O3", "which": "the O whose bonds the defect changes most, or one of several such, which is on or near a site of its own, 1.9 Å from the nearest part of the defect", "neighbours_in_r²SCAN": "1 Si at 1.55 Å and 1 Mg at 1.90 Å", "Bader_charge_in_r²SCAN_e": -1.59, "against": "the line of O in the perfect crystal", "shift_eV": {"r²SCAN": -4.36, "HSE06": -4.39, "PBEsol": -4.23}, "agreement_between_methods": "The three methods agree on the sign. They span 0.16 eV, or 4% of their mean size.", "parts_in_r²SCAN_eV": {"initial_state": -4.02, "screening": -0.34}, "alignment_and_images_included_in_r²SCAN_eV": -1.48, "reference_sites_in_r²SCAN": [{"neighbours": "2 Si at 1.61 to 1.62 Å", "Bader_charge_e": -1.62}]}, {"line": "Si 2p", "atom": "Si2", "which": "the Si whose bonds the defect changes most, or one of several such, which is on or near a site of its own, 1.4 Å from the nearest part of the defect", "neighbours_in_r²SCAN": "3 O at 1.68 to 1.70 Å", "Bader_charge_in_r²SCAN_e": 1.74, "against": "the line of Si in the perfect crystal", "shift_eV": {"r²SCAN": -3.68, "HSE06": -3.65, "PBEsol": -3.45}, "agreement_between_methods": "The three methods agree on the sign. They span 0.23 eV, or 6% of their mean size.", "parts_in_r²SCAN_eV": {"initial_state": -3.17, "screening": -0.51}, "alignment_and_images_included_in_r²SCAN_eV": -1.49, "reference_sites_in_r²SCAN": [{"neighbours": "4 O at 1.61 to 1.62 Å", "Bader_charge_e": 3.23}]}], "structure_in_r²SCAN": {"shape": "One Mg lies on a 4-fold site of Si, with 3 O at 1.90 Å. A 2-fold site of O is empty, 1.37 Å from the Mg.", "largest_force_eV_per_Å": 0.02, "triplet_above_the_closed_shell_at_this_structure_and_k_point_eV": 4.38, "nearest_and_most_shifted_atoms": {"columns": "atom, x, y and z (Å from the defect's middle), Bader charge (e), and initial-state shift (eV; Mg 2p, O 1s and Si 2p) from its own site in the perfect crystal, or for one of the defect's own atoms from its reference", "rows": ["Mg1 0.263 -0.570 0.272 +1.64 +0.55", "Si2 -1.101 1.095 -1.282 +1.74 -3.17", "O3 0.234 -1.912 -1.066 -1.59 -4.02", "O4 2.030 -0.323 0.920 -1.59 -3.89", "O5 -0.691 -1.256 1.767 -1.59 -3.97", "O6 -0.327 1.763 -2.636 -1.63 -2.14", "O7 -2.142 2.361 -0.847 -1.63 -2.05", "O8 -2.193 0.086 -2.074 -1.62 -2.24", "Si9 2.776 -1.002 2.111 +3.20 -2.46", "Si10 -2.161 -1.070 2.230 +3.21 -2.55", "Si11 1.197 -3.056 -1.480 +3.20 -2.55", "O12 -0.310 1.789 2.791 -1.62 -1.33", "O13 -3.187 -0.568 1.049 -1.63 -1.78", "O14 -0.733 3.708 0.994 -1.62 -1.31", "Si15 -2.190 3.430 0.339 +3.22 -1.47", "O16 2.782 2.274 -0.795 -1.62 -1.26"]}, "references": {"Mg_Si(-2)": "One Mg lies on a 4-fold site of Si, with 4 O at 1.89 to 1.90 Å."}, "primitive_cell_Å": ["4.9192 0.0000 0.0000", "-2.4596 4.2602 0.0000", "0.0000 0.0000 5.4160"], "supercell_matrix": [[-2, 1, 0], [-2, -3, 0], [2, 1, 2]], "nearest_image_Å": 13}, "run_times": ["r²SCAN relaxation in VASP, with core levels and a triplet's single point, 2 runs (143 to 144 atoms): 1,152 to 1,218 s each on 16 vCPUs (AMD EPYC).", "r²SCAN relaxation of the perfect cell in VASP, with core levels and Bader charges (144 atoms): 271 s on 16 vCPUs (Intel Xeon).", "r²SCAN single point in VASP, and its Bader charges in critic2, 3 runs (143 to 144 atoms): 145 to 291 s each on 16 vCPUs (AMD EPYC, Intel Xeon).", "r²SCAN single points without a core hole and with each, in VASP, from a semilocal warm-up, 4 runs (143 to 144 atoms): 248 to 731 s each on 16 vCPUs (AMD EPYC, Intel Xeon).", "HSE06 single point without a core hole, in VASP, from a semilocal warm-up, 3 runs (143 to 144 atoms): 608 to 944 s each on 16 vCPUs (AMD EPYC, Intel Xeon).", "HSE06 single point with a core hole, in VASP, from a semilocal warm-up, 6 runs (143 to 144 atoms): 612 to 1,044 s each on 16 vCPUs (AMD EPYC).", "PBEsol single points without a core hole and with each, in VASP, from a semilocal warm-up, 4 runs (143 to 144 atoms): 152 to 268 s each on 16 vCPUs (AMD EPYC, Intel Xeon).", "PBEsol single point without a core hole, in VASP, from a semilocal warm-up (144 atoms): 74 s on 16 vCPUs (Intel Xeon)."]}